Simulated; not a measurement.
{"material": "P6₃/mmc Tl(0001) on I4/mcm W₅Si₃(110)", "family": "joints between two conductors", "design": {"substrate": "W5Si3", "film": "Tl", "fit": 1}, "method": "One abrupt interface between two stoichiometric slabs in vacuum, at 0 K, with the film strained to the substrate. Indices are on the axes of each space group's standard setting. Each crystal was relaxed beforehand in r²SCAN+rVV10 in VASP. The learned potential PET-MAD ranked its faces and endings, and with D3 chose the arrangement, and but for magnetic metals and some other magnets set the film's thinning and inner displacements and each slab's far face, which DFT holds as they are. r²SCAN+rVV10 in our DFT code (PAW, 480 eV, dipole correction) relaxed up to 6 Å on each side of the interface, and the same atoms of each slab alone, for up to three pairs of endings. The values are those of the pair with the highest work of separation less the cost of its two cuts, which is the potential's less what the bare slabs gain in DFT.", "check_against_measurements": {"summary": "The works were compared with published values for 30 pairs. The 6 pairs of solid elements, whose values rest on estimated surface energies, were 0.27 J/m² off (root mean square), but the 24 of a metal on a carbide, nitride or boride, mostly measured as liquid drops and then raised by 28% (the median by which the solid metals' calculated surface energies exceed their liquids' measured surface tensions), were 1.3 J/m² too high on average, and their differences hardly beat predicting none (1.15 against 1.26 J/m²). The work functions of 41 faces, nearly all of elements, were 0.31 eV off, and 0.11 eV too low on average. Works between other compounds, and the distance, are unchecked. About a fifth of the library was added after this comparison: most of its magnets, ordered alloys and semimetals, every crystal of over 24 atoms, and those with Pr, Nd or a noble gas.", "properties": {"work of separation": {"bar": "missed, with an error in a change of 1.18 J/m², against a bar of 0.45 and 1.44 for predicting no change", "least_change_taken_as_resolved": "1.45 J/m²"}, "contact potential": {"bar": "missed, with an error in a change of 0.41 eV, against a bar of 0.30 and 0.82 for predicting no change", "least_change_taken_as_resolved": "0.45 eV"}}}, "warnings": ["Nothing tests how far the two crystals would react in time, or whether this interface could be grown. Other faces, endings or oxygen contents can give very different values."], "caution": "Some of these results are doubtful; see the notes after them.", "substrate": {"formula": "W5Si3", "space_group": "I4/mcm", "lattice_lengths_A": [9.595, 9.595, 4.925], "face": "(110)", "cells_in_the_ending": 1, "outer_planes_before_relaxing": "W₂Si, W₂ at 1.0 Å, W₂Si₂ at 2.4 Å", "on_the_relaxed_bare_face": "each element's outermost atom lies at a depth of 0.0 Å for Si and 0.3 Å for W", "bare_work_function_eV": 4.7}, "film": {"formula": "Tl", "space_group": "P6_3/mmc", "lattice_lengths_A": [3.499, 3.499, 5.533], "face": "(0001)", "cells_in_the_ending": 1, "outer_planes_before_relaxing": "Tl, Tl at 2.8 Å", "note": "The lattice lengths are the unstrained crystal's, and the bare levels the strained film's.", "bare_work_function_eV": 3.53}, "fit": "12 cells of Tl(0001) on 4 of W₅Si₃(110), with [11-20] along [1-1-1], in 133.7 Å² and 188 atoms; the film is strained by +4.0% and +1.0% in the plane and −2.5% along its normal", "values": {"work_of_separation_J_per_m2": 1.9, "shortest_distance_across_A": 2.92, "contact_potential_eV": -1.17}, "standard_errors": {}, "definitions": {"work_of_separation_J_per_m2": "The energy to part the interface into two relaxed slabs, with the film still strained.", "shortest_distance_across_A": "The shortest distance between an atom of the substrate and one of the film.", "contact_potential_eV": "The film's work function less the substrate's, on the bare faces that join."}, "search": ["the learned potential PET-MAD, with D3's dispersion, relaxed 30 placings of 3 pairs of endings, and has a work of separation of 1.98 J/m² for this one", "W₅Si₃ ends, before relaxing and in one cell of its face, in W₂Si, W₂ at 1.0 Å, W₂Si₂ at 2.4 Å", "Tl ends, before relaxing and in one cell of its face, in Tl, Tl at 2.8 Å"], "other_endings": ["in the same DFT with W₅Si₃ ending in Si, W₂Si at 1.0 Å, W₂ at 2.0 Å (the cut goes through a plane of Si₂, and leaves it partly filled, with Si), which ranks 0.47 J/m² behind: contact potential −1.44 eV and work of separation 1.49 J/m², with a bare work function of 4.97 eV for W₅Si₃ and Tl–Si nearest across (its joined cell's furthest atom, of Tl, moved 1.66 Å; less sure, for a rearranged joined cell)", "in the same DFT with W₅Si₃ ending in Si₂, W₂Si at 1.0 Å, W₂ at 2.0 Å, which ranks 0.67 J/m² behind: contact potential −1.30 eV and work of separation 1.25 J/m², with a bare work function of 4.83 eV for W₅Si₃ and Tl–Si nearest across (its joined cell's furthest atom, of Tl, moved 0.61 Å)"], "bonding": "shortest distance across 2.92 Å (Tl–W, the film's atom first); contacts within 1.17 times their covalent radii and 0.7 Å of both atoms' shortest: Tl–W 22.4 per nm² at 2.92–3.49 Å", "structure": {"cell_A": [[-2.463, 6.785, 0.0], [-17.239, -6.785, 0.0], [0.0, 0.0, 40.32]], "symbols": "Si Si W W Si W W W W Si Si W W Si W W Si Si W W Si W W W W Si Si W W Si W W Si Si W W Si W W W W Si Si W W Si W W Si Si W W Si W W W W Si Si W W Si W W Si Si W W Si W W W W Si Si W W Si W W Si Si W W Si W W W W Si Si W W Si W W Si Si W W Si W W W W Si Si W W Si W W Si Si W W Si W W W W Si Si W W Si W W Tl Tl Tl Tl Tl Tl Tl Tl Tl Tl Tl Tl Tl Tl Tl Tl Tl Tl Tl Tl Tl Tl Tl Tl Tl Tl Tl Tl Tl Tl Tl Tl Tl Tl Tl Tl Tl Tl Tl Tl Tl Tl Tl Tl Tl Tl Tl Tl Tl Tl Tl Tl Tl Tl Tl Tl Tl Tl Tl Tl", "substrate_atoms": 128, "positions_from_the_learned_potential_A": [[-13.55, 0.01, 7.27], [-11.09, 0.0, 7.28], [-7.39, -2.02, 8.39], [-9.85, 2.03, 8.38], [-9.85, -3.39, 8.37], [-12.31, 1.05, 9.33], [-9.85, -1.05, 9.33], [-8.62, 3.39, 10.76], [-8.62, -3.39, 10.76], [-7.38, -1.1, 10.72], [-9.85, 1.1, 10.72], [-9.85, -1.0, 12.08], [-12.31, 1.0, 12.08], [-9.85, -3.39, 13.0], [-9.85, 2.03, 13.11], [-7.39, -2.03, 13.11], [-11.08, 0.0, 14.12], [-13.54, -0.0, 14.12], [-9.85, -2.02, 15.12], [-12.31, 2.02, 15.12], [-9.85, 3.39, 15.21], [-9.85, 1.0, 16.15], [-7.38, -1.0, 16.17], [-8.61, -3.39, 17.47], [-8.63, 3.39, 17.46], [-9.84, -1.09, 17.5], [-12.32, 1.09, 17.51], [-7.38, -1.02, 18.88], [-9.87, 1.04, 18.85], [-9.84, 3.42, 19.87], [-12.27, 2.1, 19.77], [-9.89, -2.1, 19.77], [-8.62, 0.01, 7.27], [-6.16, 0.0, 7.28], [-4.93, 4.76, 8.39], [-4.92, 2.03, 8.38], [-7.39, 3.39, 8.37], [-7.39, 1.05, 9.33], [-4.92, -1.05, 9.33], [-3.69, 3.39, 10.76], [-6.16, 3.39, 10.76], [-4.92, 5.69, 10.72], [-4.92, 1.1, 10.72], [-4.92, -1.0, 12.08], [-7.39, 1.0, 12.08], [-7.39, 3.39, 13.0], [-4.93, 2.03, 13.11], [-4.93, 4.76, 13.11], [-6.16, 0.0, 14.12], [-8.62, -0.0, 14.12], [-7.39, 4.76, 15.12], [-7.39, 2.02, 15.11], [-4.92, 3.39, 15.21], [-4.92, 1.0, 16.16], [-4.92, 5.78, 16.15], [-6.15, 3.38, 17.46], [-3.7, 3.39, 17.47], [-4.92, -1.11, 17.5], [-7.38, 1.09, 17.5], [-4.91, 5.74, 18.85], [-4.89, 1.0, 18.87], [-4.93, 3.36, 19.84], [-7.39, 2.04, 19.77], [-7.36, 4.67, 19.76], [-3.7, 0.01, 7.27], [-1.24, 0.0, 7.28], [-17.24, -2.02, 8.39], [-17.24, -4.76, 8.38], [-2.47, 3.39, 8.37], [-2.46, 1.05, 9.33], [-2.46, 5.73, 9.33], [-16.01, -3.39, 10.76], [-18.47, -3.39, 10.76], [-17.24, -1.1, 10.72], [-17.24, -5.69, 10.72], [-2.46, 5.78, 12.08], [-2.46, 1.0, 12.08], [-2.46, 3.39, 13.0], [-17.24, -4.76, 13.11], [-17.24, -2.03, 13.11], [-1.23, 0.0, 14.12], [-3.69, 0.0, 14.12], [-2.46, 4.76, 15.12], [-2.46, 2.02, 15.12], [-17.24, -3.39, 15.21], [-17.24, -5.78, 16.15], [-17.24, -1.0, 16.16], [-18.46, -3.39, 17.47], [-16.02, -3.38, 17.46], [-2.47, 5.69, 17.51], [-2.45, 1.09, 17.51], [-17.27, -1.01, 18.87], [-17.25, -5.74, 18.85], [-17.23, -3.37, 19.85], [-2.46, 2.09, 19.79], [-2.47, 4.7, 19.79], [-18.47, 0.01, 7.27], [-16.01, 0.0, 7.28], [-12.32, -2.02, 8.39], [-12.31, -4.76, 8.38], [-14.78, -3.39, 8.37], [-14.78, -5.73, 9.33], [-14.78, -1.05, 9.33], [-11.08, -3.39, 10.76], [-13.54, -3.39, 10.76], [-12.31, -1.1, 10.72], [-14.78, 1.1, 10.72], [-14.77, -1.0, 12.08], [-14.78, -5.79, 12.08], [-14.78, -3.39, 13.0], [-12.31, -4.76, 13.11], [-12.31, -2.03, 13.11], [-16.01, 0.0, 14.12], [-18.47, 0.0, 14.12], [-14.78, -2.02, 15.12], [-14.78, -4.76, 15.11], [-12.31, -3.4, 15.21], [-14.78, 1.0, 16.17], [-12.31, -1.0, 16.16], [-13.54, -3.39, 17.46], [-11.09, -3.4, 17.47], [-14.78, -1.1, 17.5], [-14.78, -5.68, 17.5], [-12.3, -1.05, 18.86], [-14.78, 1.02, 18.88], [-12.32, -3.43, 19.87], [-14.8, -4.68, 19.76], [-14.76, -2.05, 19.78], [-9.52, -1.42, 33.05], [-11.09, -0.05, 30.3], [-9.52, -1.42, 27.64], [-11.07, 0.04, 24.96], [-8.94, 0.06, 21.52], [-13.01, -0.86, 33.05], [-14.58, 0.52, 30.3], [-13.01, -0.86, 27.64], [-14.46, 0.65, 24.41], [-13.25, -0.04, 21.53], [-10.75, 1.97, 33.05], [-9.86, -3.44, 30.3], [-10.75, 1.97, 27.64], [-9.88, -3.37, 25.15], [-11.06, 2.24, 22.48], [-11.78, -4.25, 33.05], [-13.35, -2.88, 30.3], [-11.78, -4.25, 27.64], [-13.2, -2.74, 25.0], [-11.12, -2.2, 22.47], [-15.27, -3.68, 33.05], [-16.84, -2.31, 30.3], [-15.27, -3.69, 27.64], [-16.66, -2.18, 24.93], [-14.87, -3.3, 22.46], [-1.52, 3.67, 33.05], [-3.09, 5.04, 30.3], [-1.52, 3.67, 27.64], [-3.4, 5.19, 24.86], [-18.58, -2.26, 22.47], [-16.5, -0.29, 33.05], [-15.61, -5.7, 30.3], [-16.5, -0.29, 27.64], [-15.39, -5.74, 24.68], [-16.33, -0.02, 21.59], [-0.29, 0.28, 33.05], [-1.86, 1.65, 30.3], [-0.29, 0.27, 27.64], [-1.54, 1.8, 24.86], [-17.19, -5.86, 21.86], [-3.78, 0.84, 33.05], [-5.35, 2.21, 30.3], [-3.78, 0.84, 27.64], [-5.51, 2.41, 24.96], [-3.67, 2.2, 22.46], [-7.26, 1.41, 33.05], [-8.84, 2.78, 30.3], [-7.26, 1.4, 27.64], [-8.99, 2.95, 25.01], [-7.34, 3.27, 22.45], [-5.01, 4.23, 33.05], [-4.12, -1.18, 30.3], [-5.01, 4.23, 27.64], [-4.38, -0.86, 24.67], [-2.54, -0.97, 21.87], [-6.03, -1.99, 33.05], [-7.61, -0.62, 30.3], [-6.03, -1.99, 27.64], [-7.75, -0.52, 24.42], [-5.87, -0.02, 21.57]], "relaxed_positions_A": [[-13.55, 0.01, 7.27], [-11.09, 0.0, 7.28], [-7.39, -2.02, 8.39], [-9.85, 2.03, 8.38], [-9.85, -3.39, 8.37], [-12.31, 1.05, 9.33], [-9.85, -1.05, 9.33], [-8.62, 3.39, 10.76], [-8.62, -3.39, 10.76], [-7.38, -1.1, 10.72], [-9.85, 1.1, 10.72], [-9.85, -1.0, 12.08], [-12.31, 1.0, 12.08], [-9.85, -3.39, 13.0], [-9.85, 2.03, 13.11], [-7.39, -2.03, 13.11], [-11.08, 0.0, 14.12], [-13.54, 0.0, 14.12], [-9.86, -2.03, 15.12], [-12.3, 2.03, 15.12], [-9.84, 3.39, 15.21], [-9.86, 1.01, 16.17], [-7.38, -1.01, 16.18], [-8.61, -3.39, 17.48], [-8.63, 3.38, 17.49], [-9.83, -1.1, 17.49], [-12.34, 1.1, 17.5], [-7.35, -0.98, 18.92], [-9.9, 1.0, 18.89], [-9.85, 3.42, 19.85], [-12.28, 2.1, 19.75], [-9.88, -2.09, 19.74], [-8.62, 0.01, 7.27], [-6.16, 0.0, 7.28], [-4.93, 4.76, 8.39], [-4.92, 2.03, 8.38], [-7.39, 3.39, 8.37], [-7.39, 1.05, 9.33], [-4.92, -1.05, 9.33], [-3.69, 3.39, 10.76], [-6.16, 3.39, 10.76], [-4.92, 5.69, 10.72], [-4.92, 1.1, 10.72], [-4.92, -1.0, 12.08], [-7.39, 1.0, 12.08], [-7.39, 3.39, 13.0], [-4.93, 2.03, 13.11], [-4.93, 4.76, 13.11], [-6.16, 0.0, 14.12], [-8.62, 0.0, 14.12], [-7.4, 4.75, 15.13], [-7.38, 2.02, 15.12], [-4.92, 3.39, 15.21], [-4.93, 1.01, 16.18], [-4.92, 5.78, 16.17], [-6.14, 3.39, 17.49], [-3.7, 3.38, 17.49], [-4.93, -1.11, 17.5], [-7.38, 1.1, 17.5], [-4.9, 5.78, 18.87], [-4.9, 0.98, 18.9], [-4.93, 3.38, 19.84], [-7.38, 2.05, 19.78], [-7.38, 4.66, 19.76], [-3.7, 0.01, 7.27], [-1.24, 0.0, 7.28], [-17.24, -2.02, 8.39], [-17.24, -4.76, 8.38], [-2.47, 3.39, 8.37], [-2.46, 1.05, 9.33], [-2.46, 5.73, 9.33], [-16.01, -3.39, 10.76], [-18.47, -3.39, 10.76], [-17.24, -1.1, 10.72], [-17.24, -5.69, 10.72], [-2.46, 5.78, 12.08], [-2.46, 1.0, 12.08], [-2.46, 3.39, 13.0], [-17.24, -4.76, 13.11], [-17.24, -2.03, 13.11], [-1.23, 0.0, 14.12], [-3.69, 0.0, 14.12], [-2.47, 4.76, 15.12], [-2.45, 2.03, 15.12], [-17.24, -3.39, 15.21], [-17.24, -5.77, 16.17], [-17.24, -1.01, 16.18], [-18.46, -3.37, 17.49], [-16.02, -3.39, 17.48], [-2.47, 5.68, 17.5], [-2.45, 1.11, 17.5], [-17.26, -0.98, 18.9], [-17.27, -5.78, 18.87], [-17.23, -3.37, 19.83], [-2.46, 2.1, 19.78], [-2.48, 4.7, 19.78], [-18.47, 0.01, 7.27], [-16.01, 0.0, 7.28], [-12.32, -2.02, 8.39], [-12.31, -4.76, 8.38], [-14.78, -3.39, 8.37], [-14.78, -5.73, 9.33], [-14.78, -1.05, 9.33], [-11.08, -3.39, 10.76], [-13.54, -3.39, 10.76], [-12.31, -1.1, 10.72], [-14.78, 1.1, 10.72], [-14.77, -1.0, 12.08], [-14.78, -5.79, 12.08], [-14.78, -3.39, 13.0], [-12.31, -4.76, 13.11], [-12.31, -2.03, 13.11], [-16.01, 0.0, 14.12], [-18.47, 0.0, 14.12], [-14.79, -2.02, 15.12], [-14.77, -4.75, 15.13], [-12.32, -3.39, 15.21], [-14.79, 1.01, 16.18], [-12.31, -1.01, 16.17], [-13.54, -3.38, 17.49], [-11.09, -3.39, 17.48], [-14.78, -1.1, 17.51], [-14.77, -5.68, 17.5], [-12.27, -1.0, 18.89], [-14.81, 0.98, 18.92], [-12.32, -3.42, 19.85], [-14.79, -4.66, 19.75], [-14.79, -2.04, 19.79], [-9.58, -1.38, 33.06], [-11.16, -0.01, 30.32], [-9.58, -1.38, 27.65], [-11.12, -0.0, 24.96], [-8.93, 0.0, 21.55], [-13.07, -0.81, 33.06], [-14.65, 0.56, 30.32], [-13.07, -0.82, 27.65], [-14.46, 0.55, 24.59], [-13.26, 0.02, 21.56], [-10.82, 2.01, 33.06], [-9.93, -3.4, 30.32], [-10.82, 2.01, 27.65], [-9.87, -3.37, 25.13], [-10.98, 2.25, 22.44], [-11.84, -4.2, 33.06], [-13.41, -2.83, 30.32], [-11.84, -4.21, 27.65], [-13.22, -2.85, 25.04], [-11.18, -2.21, 22.42], [-15.33, -3.64, 33.06], [-16.9, -2.27, 30.32], [-15.33, -3.64, 27.65], [-16.66, -2.29, 24.99], [-14.86, -3.3, 22.45], [-1.58, 3.71, 33.06], [-3.15, 5.08, 30.32], [-1.58, 3.71, 27.65], [-3.35, 5.16, 24.87], [-18.48, -2.27, 22.43], [-16.56, -0.25, 33.06], [-15.67, -5.66, 30.32], [-16.56, -0.25, 27.65], [-15.4, -5.81, 24.74], [-16.29, 0.05, 21.63], [-0.35, 0.32, 33.06], [-1.92, 1.69, 30.32], [-0.35, 0.32, 27.65], [-1.59, 1.77, 24.92], [-17.17, -5.89, 21.86], [-3.84, 0.88, 33.06], [-5.41, 2.25, 30.32], [-3.84, 0.88, 27.65], [-5.51, 2.38, 25.0], [-3.68, 2.25, 22.44], [-7.33, 1.45, 33.06], [-8.9, 2.82, 30.32], [-7.33, 1.45, 27.65], [-8.98, 2.95, 25.04], [-7.29, 3.28, 22.45], [-5.07, 4.28, 33.06], [-4.18, -1.14, 30.32], [-5.07, 4.27, 27.65], [-4.35, -0.89, 24.72], [-2.56, -0.9, 21.85], [-6.1, -1.94, 33.06], [-7.67, -0.57, 30.32], [-6.1, -1.95, 27.65], [-7.75, -0.43, 24.59], [-5.89, -0.04, 21.63]], "largest_force_eV_per_A": 0.034}, "notes_on_the_results": {"warnings": ["The joined cell has rearranged, moving an atom of Tl in Tl by 2.1 Å, and another search could end elsewhere."]}, "run_times": ["structure search with the learned potential PET-MAD and D3 (188 atoms): 459 s on 16 vCPUs (AMD EPYC).", "r²SCAN+rVV10 relaxation of a slab in our DFT code, 7 runs (60 to 188 atoms): 115 to 779 s each on 16 vCPUs (AMD EPYC, Intel Xeon).", "r²SCAN+rVV10 single point of a slab in our DFT code, 3 runs (188 atoms): 212 to 368 s each on 60 vCPUs (AMD EPYC, Intel Xeon).", "r²SCAN+rVV10 single point of a slab in our DFT code, 4 runs (60 to 128 atoms): 88 to 193 s each on 16 vCPUs (AMD EPYC, Intel Xeon)."]}